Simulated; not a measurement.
{"formula": "MnSc2Se4", "space_group": "Fd-3m", "property": "vacancy", "of": {"defect": "Mn vacancy", "charge": 0}, "method": {"name": "r²SCAN supercell, relaxed in a fixed cell", "program": "dft", "known_error": "In 25 pure metals the vacancy's energy was 0.3 eV from the measured one on average and up to 1.1 eV off, and five vacancies other than O's in compounds with a gap were 0.2 to 1.1 eV too low; no alloy or metallic compound was checked, and of magnetic compounds only two oxides, whose O vacancies were 0.3 and 0.9 eV too high."}, "notes": ["It is in an antiferromagnetic supercell of 84 atoms that repeats every 11.1 Å.", "In the compound the chemical potential of Mn is at most its element's, and wherever it is lower, the vacancy costs less by as much.", "This functional tends to spread holes that may really be localised, with a distortion and a deep level, and no starting structure was made to localise a single one.", "Only the neutral defect was calculated, though in a crystal with a gap a charged one may cost less.", "The remaining notes are on the crystal's structure and ground state.", "r²SCAN can choose the wrong magnetic order, or give one to a crystal that really has none."], "caution": "Some of these results are doubtful; see the notes after them.", "structure": {"origin_choice": 2, "cell": {"a": 11.119}, "sites": [["Mn", "8a", 0.125, 0.125, 0.125], ["Sc", "16d", 0.5, 0.5, 0.5], ["Se", "32e", 0.2564, 0.2564, 0.2564]], "relaxed_in": "r²SCAN", "starting_structure": "a calculated one from the Materials Project"}, "values": {"formation_energy_with_its_atom_put_in_its_element_eV": 3.25, "the_same_with_no_atom_moved_eV": 3.61, "element_as": "antiferromagnetic δ-Mn (space group Im-3m, lower in r²SCAN than its usual form)", "change_of_net_moment_muB": null}, "ground_state": {"method": "r²SCAN", "program": "dft", "energy_above_hull_meV_per_atom": 0, "magnetic_order": "antiferromagnetic"}, "notes_on_the_results": {"notes": ["Relaxing moves the nearest atoms: 4 Se by 0.01 Å outwards.", "It has a net moment of 4.30 μB. This cell's electrons don't divide between the spins in whole numbers, as a lone defect's would, so its moment is unsure. The crystal's gap in r²SCAN is 1.29 eV, and the vacancy leaves 2.0 holes in the valence band or near it. Electrons or holes crowd the band of so small a cell, and an estimate of that, 0.13 eV, has been taken off the energy. Even so, the vacancy's energy can lie 0.5 eV from a lone one's.", "A learned potential (PET-OMat) gave DFT its first guess, and found no other low minimum by pushing the atoms around this vacancy. Two further starting structures for DFT had a new bond between two of the vacancy's anions, or one anion moved into the empty site. Those gave no clearly lower form.", "The remaining notes are on the crystal's structure and ground state.", "Without a U, the gap in r²SCAN of a compound with moments on an open d shell can be several times too narrow."]}, "run_times": {"this_property": ["The learned potential PET-OMat, relaxations of a supercell with a vacancy (83 atoms, 1 defect position): 40 s on 16 vCPUs (AMD EPYC).", "r²SCAN relaxation in a fixed cell, 4 runs (4 k-points, spin-polarised): from 96 s (84 atoms, 4 steps) to 7.8 min (83 atoms, 15 steps) on 16 vCPUs (AMD EPYC), summing to 14 min.", "r²SCAN single point, 6 runs (spin-polarised): from 31 s (28 atoms, 36 k-points) to 2.7 min (83 atoms, 12 k-points) on 16 vCPUs (AMD EPYC), summing to 7.2 min.", "r²SCAN single point (28 atoms, 12 k-points, spin-polarised): 37 s on 4 vCPUs (AMD EPYC).", "Together these used 5.9 vCPU-hours.", "Its runs, timed or not, include those on the perfect crystal, but not any shared ones behind its element's energy."]}}